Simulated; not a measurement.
{"formula": "Ag2O", "space_group": "Pn-3m", "property": "electric field gradients and quadrupole couplings", "method": {"name": "r²SCAN", "program": "dft", "known_error": "In our tests on 74 crystals, 83 quadrupole couplings of various elements lay typically 10% from the measured ones, and within 25% four times in five, though small ones can be far off."}, "notes": ["The gradients are for atoms at rest. Vzz is the tensor's principal value of largest size.", "The remaining notes are on the crystal's structure and ground state.", "r²SCAN puts Cu's and Ag's filled d levels too high, so such a compound's gap is typically 0.8 to 1.5 eV too narrow, and can close."], "values": {"sites": {"Ag": {"Vzz_1e21_V_per_m2": -19.3, "asymmetry": 0.0, "Vzz_axis": "along ⟨111⟩ (towards a neighbouring O)"}, "O": {"Vzz_1e21_V_per_m2": 0.0}}}, "structure": {"origin_choice": 2, "cell": {"a": 4.757}, "sites": [["Ag", "4b", 0, 0, 0], ["O", "2a", 0.25, 0.25, 0.25]], "relaxed_in": "r²SCAN", "starting_structure": "a measured one from the Crystallography Open Database"}, "ground_state": {"method": "r²SCAN", "program": "dft", "energy_above_hull_meV_per_atom": 0, "magnetic_order": "none"}, "notes_on_the_results": {"notes": ["By Löwdin's projections, Ag's d orbitals hold 9.75 electrons, and dxy + dx²−y² − (dxz + dyz)/2 − dz² is +0.22, with z along the axis of Vzz. These counts move charge from anions to cations, so they compare only between sites with like neighbours, and to about 0.03 electron. A positive imbalance makes Vzz more positive, but uneven p orbitals, which aren't counted, often outweigh it."]}, "run_times": {"this_property": ["r²SCAN single point with electric field gradients (6 atoms, 500 k-points): 2 s on 4 vCPUs (AMD EPYC).", "r²SCAN single point (6 atoms, 500 k-points): 2 s on 4 vCPUs (AMD EPYC).", "Together these used 16 vCPU-seconds."]}}